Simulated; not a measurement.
{"formula": "Y2Ni12As7", "space_group": "P-6", "property": "electric field gradients and quadrupole couplings", "method": {"name": "r²SCAN", "program": "our DFT code", "known_error": "In our tests on 74 crystals, 83 quadrupole couplings of various elements lay typically 10% from the measured ones, and within 25% four times in five, though small ones can be far off."}, "notes": ["The gradients are for atoms at rest. Vzz is the tensor's principal value of largest size. A coupling is the size of eQVzz/h, for the isotope's tabulated quadrupole moment Q (Stone, IAEA, INDC(NDS)-0833, 2021). A site's number counts its element's sites in the structure's order.", "The gradient at Ni1, Ni2, Ni3 and Ni4 is less sure than the known error says. In our repeats of gradients over 0.3 × 10²¹ V/m² that passed our other checks, our DFT code's and VASP's sizes differed by over a quarter at 17 of 48 sites of Ni and 12 of 44 of Ir, against 4% of all others."], "caution": "Some of these results are doubtful; see the notes after them.", "structure": {"cell": {"a": 9.289, "c": 3.81}, "sites": [["Y", "1a", 0, 0, 0], ["Y", "1d", "1/3", "2/3", 0.5], ["Ni", "3j", 0.1028, 0.3915, 0], ["Ni", "3j", 0.3878, 0.2053, 0], ["Ni", "3k", 0.0432, 0.7593, 0.5], ["Ni", "3k", 0.5528, 0.124, 0.5], ["As", "1e", "2/3", "1/3", 0], ["As", "3j", 0.0713, 0.6233, 0], ["As", "3k", 0.2612, 0.0356, 0.5]], "relaxed_in": "r²SCAN", "starting_structure": "a calculated one from the Materials Project"}, "values": {"sites": {"Y1": {"Vzz_1e21_V_per_m2": -0.22, "asymmetry": 0.0}, "Y2": {"Vzz_1e21_V_per_m2": -1.04, "asymmetry": 0.0}, "Ni1": {"Vzz_1e21_V_per_m2": 2.66, "asymmetry": 0.35, "isotope": "61Ni", "quadrupole_coupling_size_MHz": 10.4, "highest_NQR_line_MHz": 5.33}, "Ni2": {"Vzz_1e21_V_per_m2": 1.88, "asymmetry": 0.2, "isotope": "61Ni", "quadrupole_coupling_size_MHz": 7.36, "highest_NQR_line_MHz": 3.7}, "Ni3": {"Vzz_1e21_V_per_m2": 1.82, "asymmetry": 0.79, "isotope": "61Ni", "quadrupole_coupling_size_MHz": 7.14, "highest_NQR_line_MHz": 3.92}, "Ni4": {"Vzz_1e21_V_per_m2": 1.09, "asymmetry": 0.6, "isotope": "61Ni", "quadrupole_coupling_size_MHz": 4.25, "highest_NQR_line_MHz": 2.25}, "As1": {"Vzz_1e21_V_per_m2": 7.35, "asymmetry": 0.0, "Vzz_axis": "along c", "isotope": "75As", "quadrupole_coupling_size_MHz": 55.3, "highest_NQR_line_MHz": 27.6}, "As2": {"Vzz_1e21_V_per_m2": -5.06, "asymmetry": 0.75, "Vzz_axis": "at right angles to c", "isotope": "75As", "quadrupole_coupling_size_MHz": 38.0, "highest_NQR_line_MHz": 20.7}, "As3": {"Vzz_1e21_V_per_m2": -2.62, "asymmetry": 0.93, "Vzz_axis": "along c", "isotope": "75As", "quadrupole_coupling_size_MHz": 19.7, "highest_NQR_line_MHz": 11.2}}}, "ground_state": {"method": "r²SCAN", "program": "our DFT code", "energy_above_hull_meV_per_atom": 0, "magnetic_order": "none"}, "notes_on_the_results": {"notes": ["By Löwdin's projections, As1's p orbital along the axis of Vzz holds 1.28 electrons, and the two across it 1.27 each on average; As2's p orbital along the axis of Vzz holds 1.34 electrons, and the two across it 1.30 each on average; As3's p orbital along the axis of Vzz holds 1.34 electrons, and the two across it 1.31 each on average. These counts move charge from anions to cations, so they compare only between sites with like neighbours, and to about 0.03 electron. In our tests an imbalance of under 0.2 electron followed the gradient poorly.", "At Y1, Y2, Ni1, Ni2, Ni3 and Ni4, a coarser mesh of k-points may change the gradient by up to a quarter, or by 0.04 × 10²¹ V/m² where it is small.", "Where the asymmetry is near 1, Vzz's sign and axis say little."]}, "run_times": {"this_property": ["Our DFT code, r²SCAN single point with electric field gradients, 2 runs (21 atoms): 37 s (351 k-points) and 80 s (833 k-points) on 16 vCPUs (AMD EPYC).", "Our DFT code, r²SCAN single point (21 atoms, 351 k-points): 53 s on 16 vCPUs (AMD EPYC).", "Together these used 45 vCPU-minutes."]}}